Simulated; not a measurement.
{"formula": "GeP7", "space_group": "P2_1/c", "property": "relaxed structure and formation energy", "method": {"name": "r²SCAN", "program": "dft", "known_error": "On compounds other than oxides and halides in our tests, it missed measured formation enthalpies by 0.06 eV per atom and volumes by 1.6% on average. Its competing phases and elements may have used one too. Put on one zero, their energies agreed within 0.13 meV per atom in nine of ten, but about one magnetic run in fifty ended in another state."}, "notes": ["A learned potential took the relaxation's first steps, and DFT finished it. No distortion of lower symmetry was looked for, except any that an order of spins or orbitals brings, so the crystal may be unstable against one.", "The hull is built from a list of measured and predicted phases of these elements, in the same method. Most of those were relaxed by a learned potential and then loosely by DFT, which in a few left the potential's cell as it was.", "A label such as P1 counts that element's sites, in the structure's order.", "The formation energy is relative to diamond Ge and black P (measured enthalpies usually start from red P or else from white P, which lies higher).", "Our list of phases has no other structure of this formula, so none was compared."], "values": {"formation_energy_eV_per_atom": 0.058, "energy_above_hull_meV_per_atom": 79, "cohesive_energy_eV_per_atom": 3.39, "band_gap_eV": 0.77, "gap_is_direct": false, "least_direct_gap_eV": 1.1, "density_g_per_cm3": 2.77, "volume_Å3_per_atom": 21.67, "magnetic_order": "none", "dimensions_of_bonding": 3, "is_polar": false, "nearest_neighbours_Å": {"P–P": 2.2, "Ge–P": 2.51}, "neighbours": {"Ge": "3 P (1 at 2.51, 1 at 2.52 and 1 at 2.59 Å) [GeP₃ trigonal pyramid]", "P1": "2 P at 2.20 Å (94° apart) and 2 Ge at 2.52 and 2.59 Å", "P2, P4 and P5": "3 P at 2.20 to 2.23 Å", "P3 and P7": "3 P at 2.20 to 2.28 Å", "P6": "2 P at 2.22 and 2.23 Å (104° apart) and 1 Ge at 2.51 Å"}, "lowest_mixture_of_other_formulas": [{"formula": "P", "space_group": "P2/c", "share_of_atoms": 0.75, "formation_energy_eV_per_atom": -0.02, "lies_below_the_elements_reference": true}, {"formula": "GeP", "space_group": "C2/m", "share_of_atoms": 0.25, "formation_energy_eV_per_atom": -0.024, "structure_is_from": "the Materials Project"}], "energy_above_that_mixture_meV_per_atom": 79}, "structure": {"cell": {"a": 9.705, "b": 6.571, "c": 12.711, "beta": 121.2}, "sites": [["Ge", "4e", 0.151, 0.0618, 0.3932], ["P", "4e", 0.0437, 0.0733, 0.8192], ["P", "4e", 0.0539, 0.0949, 0.0839], ["P", "4e", 0.2722, 0.597, 0.4083], ["P", "4e", 0.2871, 0.564, 0.6868], ["P", "4e", 0.3618, 0.0652, 0.803], ["P", "4e", 0.3832, 0.1098, 0.3606], ["P", "4e", 0.3968, 0.0801, 0.0886]], "relaxed_in": "r²SCAN", "before_relaxation": {"source": "a guess, made by putting other elements into another crystal's structure, and relaxing or resizing it with learned potentials", "space_group": "P2_1/c", "cell": {"a": 9.683, "b": 6.615, "c": 12.663, "beta": 121.63}, "sites": [["Ge", "4e", 0.154, 0.0614, 0.3974], ["P", "4e", 0.043, 0.0731, 0.8193], ["P", "4e", 0.0531, 0.095, 0.0837], ["P", "4e", 0.2719, 0.5956, 0.4098], ["P", "4e", 0.2895, 0.5593, 0.6903], ["P", "4e", 0.3593, 0.0623, 0.8013], ["P", "4e", 0.3859, 0.1173, 0.3619], ["P", "4e", 0.3983, 0.0787, 0.0909]]}}, "notes_on_the_results": {"notes": ["Through its 3 P, Ge shares corners with 2 Ge (Ge–P–Ge 131°).", "The relaxed crystal is itself among the listed phases, one built by analogy with a form of PbP₇.", "No moments survive from a start with parallel spins.", "The band gap is indirect, from the zone-boundary point k = (0.5, 0, 0) to a point near k = (0.08, 0.36, −0.29). The least direct gap lies at a point near k = (0.15, 0, 0.05). Here k is in the reciprocal axes of the conventional cell.", "At its size, the gap in r²SCAN is typically 20 to 40% too narrow, by our tests, and can be under half the real one."]}, "run_times": {"relaxation_and_ground_state": ["The learned potential PET-MAD, first guess at the structure, which DFT may not use (32 atoms): 12 s on 4 vCPUs (Intel Xeon).", "r²SCAN single point, 2 runs (32 atoms): 13 s (18 k-points, spin-polarised) and 17 s (60 k-points) on 16 vCPUs (AMD EPYC).", "r²SCAN relaxation (32 atoms, 32 k-points, 9 steps): 25 s on 16 vCPUs (AMD EPYC).", "r²SCAN single point with band energies, 3 runs (32 atoms, 36 k-points): from 20 s (bands at 26 k-points) to 32 s (bands at 76 k-points) on 16 vCPUs (AMD EPYC), summing to 75 s.", "Together these used 35 vCPU-minutes."]}}